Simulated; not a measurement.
{"formula": "NaInF3", "space_group": "C2/m", "property": "relaxed structure and formation energy", "method": {"name": "r²SCAN", "program": "dft", "known_error": "On oxides and halides in our tests, it missed measured formation enthalpies by 0.07 eV per atom and volumes by 1% on average. Its competing phases and elements may have used any of our builds. Put on one zero, their energies agreed within 0.13 meV per atom in nine of ten, but about one magnetic run in fifty ended in another state."}, "notes": ["The hull is built from a list of measured and predicted phases of these elements, in the same method. Most of those were relaxed by a learned potential and then loosely by DFT, which in a few left the potential's cell as it was.", "A label such as F1 counts that element's sites, in the structure's order.", "The formation energy is relative to bcc Na, tetragonal In and F₂ molecules.", "The gap of a halide in r²SCAN is typically 25 to 35% too narrow, by our tests."], "caution": "Some of these results are doubtful; see the notes after them.", "structure": {"cell": {"a": 11.916, "b": 3.367, "c": 8.236, "beta": 108}, "sites": [["Na", "4i", 0.1802, 0, 0.1179], ["In", "4i", 0.4513, 0, 0.3259], ["F", "4i", 0.0466, 0, 0.2544], ["F", "4i", 0.1813, 0, 0.705], ["F", "4i", 0.3646, 0, 0.0655]], "relaxed_in": "r²SCAN", "before_relaxation": {"source": "a calculated one from the Alexandria database", "space_group": "P-1", "cell": {"a": 3.418, "b": 6.235, "c": 8.236, "alpha": 105.95, "beta": 92.35, "gamma": 102.3}, "sites": [["Na", "2i", 0.1963, 0.3594, 0.1207], ["In", "2i", 0.4512, 0.8986, 0.3265], ["F", "2i", 0.0188, 0.0906, 0.2538], ["F", "2i", 0.1566, 0.3611, 0.6967], ["F", "2i", 0.3551, 0.726, 0.0649]]}}, "values": {"formation_energy_eV_per_atom": -2.689, "energy_above_hull_meV_per_atom": 33, "cohesive_energy_eV_per_atom": 3.91, "band_gap_eV": 2.78, "gap_is_direct": false, "least_direct_gap_eV": 3.79, "density_g_per_cm3": 4.12, "volume_Å3_per_atom": 15.71, "magnetic_order": "none", "dimensions_of_bonding": 3, "is_polar": false, "nearest_neighbours_Å": {"In–F": 2.07, "Na–F": 2.21}, "neighbours": {"Na": "6 F (3 at 2.21, 1 at 2.37 and 2 at 2.49 Å) [NaF₆ octahedron, uneven bonds, angles 68 to 107°]", "In": "5 F (1 at 2.07, 2 at 2.21 and 2 at 2.27 Å) and 1 In at 2.74 Å", "F1": "2 In at 2.21 Å and 1 Na at 2.21 Å", "F2": "2 In at 2.27 Å and 2 Na at 2.49 Å", "F3": "1 In at 2.07 Å and 3 Na (2 at 2.21 and 1 at 2.37 Å)"}, "shortest_distances_of_other_pairs_Å": {"Na–In": 3.15, "Na–Na": 3.37}, "lowest_mixture_of_other_formulas": [{"formula": "NaInF4", "space_group": "P2_1", "share_of_atoms": 0.6, "formation_energy_eV_per_atom": -2.9, "structure_is_from": "our own calculations"}, {"formula": "Na3InF6", "space_group": "P2_1/c", "share_of_atoms": 0.333, "formation_energy_eV_per_atom": -2.945, "structure_is_from": "the Materials Project"}, {"formula": "In", "share_of_atoms": 0.067}], "energy_above_that_mixture_meV_per_atom": 33}, "notes_on_the_results": {"notes": ["DFT reaches this structure both by itself and after a learned potential has taken the relaxation's first steps. No distortion of lower symmetry was looked for, except any that an order of spins or orbitals brings, so the crystal may be unstable against one.", "The crystal's relaxation began in space group P-1 with 10 atoms in the primitive cell, and ended within 0.03 Å of the higher symmetry of space group C2/m.", "Through its 6 F, Na shares a face with 1 In, edges with 4 Na, and corners with 6 In. Through its 5 F, In shares a face with 1 Na, edges with 2 In, and corners with 6 Na.", "Learned potentials relaxed some other structures of this formula and put them higher, and DFT didn't calculate them, so one may still be lower.", "No moments survive from a start with parallel spins.", "The band gap is indirect, from the zone-boundary point k = (0.5, 0.5, −0.5) to the zone-boundary point k = (0, 0, 0.5). The least direct gap lies at the zone-boundary point k = (0, 0, 0.5). Here k is in the reciprocal axes of the conventional cell."]}, "run_times": {"relaxation_and_ground_state": ["The learned potential PET-MAD, first guess at the structure, which DFT may not use (10 atoms): 12 s on 4 vCPUs (AMD EPYC).", "r²SCAN single point, 2 runs (10 atoms, 80 k-points, spin-polarised): 8 to 21 s each on 4 vCPUs (Intel Xeon).", "r²SCAN relaxation, 4 runs (10 atoms): from 10 s (36 k-points, 5 steps) to 33 s (80 k-points, 7 steps) on 4 vCPUs (Intel Xeon), summing to 87 s.", "r²SCAN single point with band energies, 2 runs (10 atoms, 80 k-points): 8 s (bands at 53 k-points) and 12 s (bands at 243 k-points) on 4 vCPUs (AMD EPYC 9R45).", "Together these used 9.9 vCPU-minutes."]}}